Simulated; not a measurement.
{"formula": "OsO2", "space_group": "P4_2/mnm", "property": "relaxed structure and ground state", "method": {"name": "r²SCAN+D3", "program": "dft", "in_general": "The crystal is relaxed with density functional theory in a plane-wave PAW code, using r²SCAN+D3, with spin. That is r²SCAN, a meta-GGA functional, with the D3(BJ) correction for dispersion forces. DFT starts from a learned potential's guess (PET-MAD or PET-OMat) where that lies near the starting structure, and from the starting structure too where the guess goes far. A few collinear magnetic orders are tried wherever a moment survives, and the relaxation keeps the starting symmetry unless such an order lowers it. All this is at 0 K, for perfectly ordered crystals, without zero-point energy, spin–orbit coupling or a Hubbard U. D3 adds an attraction between pairs of atoms, whose strength goes by their elements and their numbers of neighbours. It is used with Becke–Johnson damping and without its three-body term. D4 has one, but its pair terms differ too, since they depend on charges and have other fitted numbers. In the binding between layers, chains or molecules, that difference outweighed the triples in about half of 38 crystals that we compared. For some elements the pairs' strength can change abruptly with the number of neighbours, which put steps of up to 75 meV per atom in the energies of their measured crystals as we scaled the cells. Such steps turned up with Cr, Mn, Fe, Co, Ni, Ge, Mo, Tc, Ru, Pd, In, Sn, W, Re, Tl and Pb, though seldom with some of them."}, "values": {"volume_Å3_per_atom": 10.56, "density_g_per_cm3": 11.65, "formation_energy_eV_per_atom": -1.054, "band_gap_eV": 0.0, "magnetic_order": "none"}, "structure": {"cell": {"a": 4.457, "c": 3.19}, "sites": [["Os", "2a", 0, 0, 0], ["O", "4f", 0.3082, 0.3082, 0]], "relaxed_in": "r²SCAN+D3", "starting_structure": "a measured one from the Crystallography Open Database", "before_relaxation": {"space_group": "P4_2/mnm", "cell": {"a": 4.5, "c": 3.184}, "sites": [["Os", "2a", 0, 0, 0], ["O", "4f", 0.3081, 0.3081, 0]]}}, "measured": ["Measured at an unlisted temperature: a = 4.500 Å and c = 3.184 Å (Baur and Khan, Acta Crystallographica B, 1971; COD 9007542). The relaxed volume is 1.7% smaller. In the measured cell, the relaxed fractional coordinates put every atom within 0.01 Å of its measured place."], "notes_on_the_results": {"notes": ["Relaxed OsO₂: space group P4_2/mnm, 6 atoms in the primitive cell, 10.56 Å³ per atom, 11.65 g/cm³", "Neighbours: Os has 6 O (2 at 1.94 and 4 at 2.00 Å) [OsO₆ octahedron, angles 74 to 106°]. O has 3 Os (1 at 1.94 and 2 at 2.00 Å). The shortest Os–Os distance is 3.19 Å.", "Formation energy: −1.054 eV per atom, from hcp Os (space group P6_3/mmc) and O₂ molecules.", "Magnetism: no moments.", "This is the lowest state found from eight collinear starts. On the structure relaxed from parallel spins, rougher runs with fewer k-points give the states these energies in meV per Os, by the share of Os–Os pairs that are opposed: no moments, 0; all at 3.53 Å (0.4 μB on Os), +1.0.", "Band gap (r²SCAN+D3): none, so it is a metal. The density of states at the Fermi level, averaged over about 0.1 eV, is 0.35 per eV per atom."]}, "run_times": {"this_calculation": ["r²SCAN+D3 single point, 14 runs: from 4 s (6 atoms, 300 k-points, light settings) to 11 s (12 atoms, 160 k-points, spin-polarised, light settings) on 4 vCPUs (AMD EPYC), summing to 90 s.", "r²SCAN+D3 relaxation (6 atoms, 588 k-points, 5 steps): 7 s on 4 vCPUs (AMD EPYC).", "r²SCAN+D3 relaxation, 2 runs (6 atoms, 588 k-points, spin-polarised, 2 steps): 6 to 7 s each on 16 vCPUs (Intel Xeon).", "r²SCAN+D3 single point with band energies (6 atoms, 686 k-points, bands at 312 k-points): 7 s on 4 vCPUs (AMD EPYC).", "s-dftd3, D3 dispersion energies at several volumes (6 atoms): 1 s on 4 vCPUs (AMD EPYC).", "Together these used 10 vCPU-minutes."]}}